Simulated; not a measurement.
{"material": "Pb(111) on Mo₂C(111) (ζ-Fe₂N structure)", "family": "metal films on conducting carbides and nitrides", "design": {"metal": "Pb(111)", "substrate": "Mo2C(111)"}, "interface": "Pb(111) on Mo₂C(111) (ζ-Fe₂N structure)", "metal_structure": "fcc", "model": "A clean film on a clean face, at 0 K. It is strained to a common cell with at least six of its atoms to a layer, and never to a smaller one or a multiple of that, even where the two lattices match, so it usually meets the face at many different sites. The work of adhesion is the work to part them, or twice the metal's surface energy if that is less. The contact angle follows from it by the Young–Dupré equation.", "method": "r²SCAN+rVV10 with PAW at 450 eV, in the DFT code. The learned potential PET-MAD searched for the face's reconstruction and the film's placing, and DFT relaxed the lowest that it found, with the ceramic's lower half held and the film's outer layers rigid. There is no dipole correction. Each material's crystal and surface energy, and an insulator's band edges, were calculated once beforehand, and aren't among this design's timed runs.", "check_against_measurements": {"summary": "The work of adhesion was compared with published wetting, mostly read at second hand (Samsonov 1980, Xiao 1996, Nicholas 1998, Frage 2002, and others). Nearly all is of liquid drops, whose works were divided by 0.78, the median ratio of the liquids' measured tensions to the calculated surface energies. Only six pairs on these crystals were scored, too few for a verdict. Changes between Ag, Cu, Co and Ni on TiN were 0.89 J/m² off, against 1.68 for predicting none. The one change of substrate was 2.7 J/m² off, against a single doubtful angle for Co on ZrN, so the least change is supported only for a change of metal. On TiN and TiC, Ag, Cu, Co and Sn came out 0.5 to 1.2 J/m² too high. Pairs that reacted in the laboratory or were disputed were left out, though some are allowed here, such as Co on TiC. The angle was not scored, and the height is unchecked. Those six are all on the rock salt structure. Two that were found later, Cu on Mo₂C and Ag on Ti₂SnC, were missed by 0.1 and 0.2 J/m². The second was calculated to wet fully, so its value is just twice silver's surface energy. The other structures are unchecked, as are films of Sb, Bi and compounds.", "properties": {"work of adhesion": {"bar": "missed, with an error in a change of 1.30 J/m² where at most 0.45 was allowed, on 4 independent changes where 8 were needed", "least_change_taken_as_resolved": "1.5 J/m²"}}}, "work_of_adhesion_J_per_m2": 0.93, "work_to_part_J_per_m2": 2.02, "work_to_part_before_sides_relax_J_per_m2": 2.53, "work_to_part_by_PET_MAD_J_per_m2": 1.6, "given_back_as_sides_relax_J_per_m2": {"film": 0.32, "ceramic": 0.19}, "contact_angle_degrees": 0, "metal_surface_energy_J_per_m2": 0.47, "ceramic_surface_energy_mean_of_both_faces_J_per_m2": 3.09, "first_layer_above_highest_ceramic_atom_angstrom": 1.69, "first_layer_to_nearest_ceramic_atom": {"Pb–Mo": {"least_angstrom": 2.8, "mean_angstrom": 2.94, "film_atoms": 14, "film_atoms_near_the_least": 13, "near_means_within_angstrom": 0.35}, "Pb–C": {"least_angstrom": 2.66, "mean_angstrom": 3.28, "film_atoms": 14, "film_atoms_near_the_least": 3, "near_means_within_angstrom": 0.35}}, "in_the_top_angstrom_of_a_cell_of_the_bare_face": "3 Mo and 2 C", "area_angstrom2": 146.9, "film_principal_strains": [0.0132, -0.0252], "angle_as_laid_between_film_shortest_in_plane_bond_and_face_shortest_repeat_degrees": 0.0, "k_mesh": [4, 1, 1], "crystals": ["Mo₂C is indexed in Pbcn, with a = 4.718 Å, b = 6.040 Å, c = 5.197 Å, as DFT relaxed it. It started from the Materials Project's entry mp-1552, which PET-MAD relaxed first."], "structure_relaxed_by_PET_MAD": {"cell_angstrom": [[7.02, 0.0, 0.0], [-2.495, 20.932, 0.0], [0.0, 0.0, 30.264]], "elements": ["Mo", "Mo", "Mo", "Mo", "Mo", "Mo", "Mo", "Mo", "Mo", "C", "C", "C", "C", "C", "C", "Mo", "Mo", "Mo", "Mo", "Mo", "Mo", "C", "C", "C", "C", "C", "C", "Mo", "Mo", "Mo", "Mo", "Mo", "Mo", "Mo", "Mo", "Mo", "Mo", "Mo", "Mo", "Mo", "Mo", "Mo", "Mo", "Mo", "Mo", "C", "C", "C", "C", "C", "C", "Mo", "Mo", "Mo", "Mo", "Mo", "Mo", "C", "C", "C", "C", "C", "C", "Mo", "Mo", "Mo", "Mo", "Mo", "Mo", "Mo", "Mo", "Mo", "Mo", "Mo", "Mo", "Mo", "Mo", "Mo", "Mo", "Mo", "Mo", "C", "C", "C", "C", "C", "C", "Mo", "Mo", "Mo", "Mo", "Mo", "Mo", "C", "C", "C", "C", "C", "C", "Mo", "Mo", "Mo", "Mo", "Mo", "Mo", "Mo", "Mo", "Mo", "Pb", "Pb", "Pb", "Pb", "Pb", "Pb", "Pb", "Pb", "Pb", "Pb", "Pb", "Pb", "Pb", "Pb", "Pb", "Pb", "Pb", "Pb", "Pb", "Pb", "Pb", "Pb", "Pb", "Pb", "Pb", "Pb", "Pb", "Pb", "Pb", "Pb", "Pb", "Pb", "Pb", "Pb", "Pb", "Pb", "Pb", "Pb", "Pb", "Pb", "Pb", "Pb", "Pb", "Pb", "Pb", "Pb", "Pb", "Pb", "Pb", "Pb", "Pb", "Pb", "Pb", "Pb", "Pb", "Pb"], "positions_angstrom": [[2.748, 0.836, 5.5], [-0.423, 7.814, 5.5], [3.425, 14.791, 5.5], [5.554, 0.463, 6.064], [2.382, 7.441, 6.064], [-0.789, 14.418, 6.064], [4.606, 5.487, 6.278], [1.435, 12.465, 6.278], [-1.736, 19.442, 6.278], [4.188, 2.102, 6.064], [1.017, 9.079, 6.064], [4.865, 16.057, 6.064], [2.575, 5.328, 6.086], [-0.597, 12.306, 6.086], [3.252, 19.284, 6.086], [0.549, 5.262, 6.608], [4.397, 12.239, 6.608], [1.226, 19.217, 6.608], [2.688, 3.382, 6.91], [-0.484, 10.36, 6.91], [3.365, 17.337, 6.91], [0.608, 3.217, 6.891], [4.456, 10.195, 6.891], [1.284, 17.172, 6.891], [6.092, 6.743, 7.039], [2.92, 13.72, 7.039], [-0.251, 20.698, 7.039], [5.583, 3.144, 7.264], [2.412, 10.121, 7.264], [-0.76, 17.099, 7.264], [0.728, 1.204, 7.472], [4.576, 8.181, 7.472], [1.404, 15.158, 7.472], [3.727, 0.91, 8.03], [0.555, 7.887, 8.03], [4.404, 14.865, 8.03], [2.688, 6.031, 8.271], [-0.483, 13.009, 8.271], [3.365, 19.986, 8.271], [5.586, 5.739, 8.809], [2.415, 12.717, 8.809], [-0.756, 19.694, 8.809], [0.778, 3.809, 9.06], [4.626, 10.786, 9.06], [1.455, 17.764, 9.06], [0.285, 0.193, 9.286], [4.134, 7.17, 9.286], [0.962, 14.148, 9.286], [5.719, 3.682, 9.286], [2.548, 10.659, 9.286], [-0.624, 17.637, 9.286], [3.641, 3.549, 9.51], [0.47, 10.526, 9.51], [4.318, 17.504, 9.51], [5.887, 1.66, 9.864], [2.713, 8.635, 9.862], [-0.453, 15.617, 9.876], [3.811, 1.51, 10.078], [0.636, 8.492, 10.069], [4.488, 15.47, 10.074], [2.196, 4.981, 10.076], [-0.981, 11.952, 10.074], [2.867, 18.928, 10.092], [1.73, 1.385, 10.28], [5.58, 8.358, 10.269], [2.405, 15.341, 10.264], [0.768, 6.443, 10.576], [4.61, 13.413, 10.559], [1.438, 20.388, 10.583], [3.656, 6.137, 11.045], [0.473, 13.106, 11.045], [4.326, 20.091, 11.056], [5.86, 4.326, 11.298], [2.666, 11.274, 11.3], [-0.51, 18.269, 11.308], [1.818, 3.96, 11.884], [5.656, 10.932, 11.885], [2.492, 17.912, 11.932], [3.975, 2.013, 12.115], [0.79, 9.015, 12.095], [4.64, 15.957, 12.101], [0.328, 5.41, 12.37], [4.15, 12.36, 12.34], [0.99, 19.355, 12.383], [1.926, 1.939, 12.379], [5.755, 8.92, 12.369], [2.579, 15.873, 12.35], [-0.146, 1.798, 12.494], [3.695, 8.78, 12.471], [0.511, 15.736, 12.486], [5.834, 6.89, 12.788], [2.653, 13.845, 12.75], [-0.519, 20.839, 12.789], [3.811, 6.802, 13.139], [0.634, 13.743, 13.148], [4.458, 20.744, 13.14], [5.381, 3.204, 13.057], [2.185, 10.132, 13.093], [-1.006, 17.094, 13.1], [1.788, 6.634, 13.237], [-1.407, 13.555, 13.229], [2.415, 20.612, 13.28], [3.984, 4.719, 13.436], [0.812, 11.675, 13.433], [4.658, 18.67, 13.457], [-0.209, 4.314, 13.976], [3.546, 11.324, 13.979], [0.398, 18.235, 13.96], [3.469, 8.598, 15.572], [7.241, 8.301, 15.17], [5.86, 11.277, 15.623], [3.937, 14.204, 15.542], [8.946, 11.702, 16.32], [7.28, 14.799, 15.606], [5.742, 17.723, 16.283], [3.726, 20.291, 16.024], [9.732, 17.162, 15.148], [7.466, 20.492, 15.801], [5.472, 23.025, 15.498], [5.359, 5.796, 16.009], [9.061, 23.324, 15.404], [9.06, 5.141, 15.785], [3.587, 7.632, 18.9], [7.035, 7.599, 18.604], [5.239, 10.645, 18.762], [3.318, 13.616, 18.742], [8.677, 10.449, 19.145], [6.832, 13.586, 18.978], [4.948, 16.51, 19.089], [2.991, 19.552, 19.035], [8.475, 16.568, 18.921], [6.548, 19.64, 18.969], [4.766, 22.596, 18.758], [2.919, 25.517, 19.052], [8.255, 22.595, 18.929], [6.409, 25.624, 18.892], [3.676, 5.498, 21.904], [7.186, 5.498, 21.904], [5.325, 8.488, 21.904], [3.464, 11.478, 21.904], [8.835, 8.488, 21.904], [6.974, 11.478, 21.904], [5.114, 14.469, 21.904], [3.253, 17.459, 21.904], [8.624, 14.469, 21.904], [6.763, 17.459, 21.904], [4.902, 20.449, 21.904], [3.042, 23.44, 21.904], [8.412, 20.449, 21.904], [6.552, 23.44, 21.904], [3.535, 9.485, 24.764], [7.045, 9.485, 24.764], [5.184, 12.475, 24.764], [3.324, 15.465, 24.764], [8.694, 12.475, 24.764], [6.833, 15.465, 24.764], [4.973, 18.456, 24.764], [3.112, 21.446, 24.764], [8.483, 18.456, 24.764], [6.622, 21.446, 24.764], [4.762, 24.436, 24.764], [5.396, 6.494, 24.764], [8.271, 24.436, 24.764], [8.905, 6.494, 24.764]]}, "structure_relaxed_by_DFT": {"cell_angstrom": [[7.02, 0.0, 0.0], [-2.495, 20.932, 0.0], [0.0, 0.0, 30.264]], "elements": ["Mo", "Mo", "Mo", "Mo", "Mo", "Mo", "Mo", "Mo", "Mo", "C", "C", "C", "C", "C", "C", "Mo", "Mo", "Mo", "Mo", "Mo", "Mo", "C", "C", "C", "C", "C", "C", "Mo", "Mo", "Mo", "Mo", "Mo", "Mo", "Mo", "Mo", "Mo", "Mo", "Mo", "Mo", "Mo", "Mo", "Mo", "Mo", "Mo", "Mo", "C", "C", "C", "C", "C", "C", "Mo", "Mo", "Mo", "Mo", "Mo", "Mo", "C", "C", "C", "C", "C", "C", "Mo", "Mo", "Mo", "Mo", "Mo", "Mo", "Mo", "Mo", "Mo", "Mo", "Mo", "Mo", "Mo", "Mo", "Mo", "Mo", "Mo", "Mo", "C", "C", "C", "C", "C", "C", "Mo", "Mo", "Mo", "Mo", "Mo", "Mo", "C", "C", "C", "C", "C", "C", "Mo", "Mo", "Mo", "Mo", "Mo", "Mo", "Mo", "Mo", "Mo", "Pb", "Pb", "Pb", "Pb", "Pb", "Pb", "Pb", "Pb", "Pb", "Pb", "Pb", "Pb", "Pb", "Pb", "Pb", "Pb", "Pb", "Pb", "Pb", "Pb", "Pb", "Pb", "Pb", "Pb", "Pb", "Pb", "Pb", "Pb", "Pb", "Pb", "Pb", "Pb", "Pb", "Pb", "Pb", "Pb", "Pb", "Pb", "Pb", "Pb", "Pb", "Pb", "Pb", "Pb", "Pb", "Pb", "Pb", "Pb", "Pb", "Pb", "Pb", "Pb", "Pb", "Pb", "Pb", "Pb"], "positions_angstrom": [[2.748, 0.836, 5.5], [-0.423, 7.814, 5.5], [3.425, 14.791, 5.5], [5.554, 0.463, 6.064], [2.382, 7.441, 6.064], [-0.789, 14.418, 6.064], [4.606, 5.487, 6.278], [1.435, 12.465, 6.278], [-1.736, 19.442, 6.278], [4.188, 2.102, 6.064], [1.017, 9.079, 6.064], [4.865, 16.057, 6.064], [2.575, 5.328, 6.086], [-0.597, 12.306, 6.086], [3.252, 19.284, 6.086], [0.549, 5.262, 6.608], [4.397, 12.239, 6.608], [1.226, 19.217, 6.608], [2.688, 3.382, 6.91], [-0.484, 10.36, 6.91], [3.365, 17.337, 6.91], [0.608, 3.217, 6.891], [4.456, 10.195, 6.891], [1.284, 17.172, 6.891], [6.092, 6.743, 7.039], [2.92, 13.72, 7.039], [-0.251, 20.698, 7.039], [5.583, 3.144, 7.264], [2.412, 10.121, 7.264], [-0.76, 17.099, 7.264], [0.728, 1.204, 7.472], [4.576, 8.181, 7.472], [1.404, 15.158, 7.472], [3.727, 0.91, 8.03], [0.555, 7.887, 8.03], [4.404, 14.865, 8.03], [2.688, 6.031, 8.271], [-0.483, 13.009, 8.271], [3.365, 19.986, 8.271], [5.586, 5.739, 8.809], [2.415, 12.717, 8.809], [-0.756, 19.694, 8.809], [0.778, 3.809, 9.06], [4.626, 10.786, 9.06], [1.455, 17.764, 9.06], [0.285, 0.193, 9.286], [4.134, 7.17, 9.286], [0.962, 14.148, 9.286], [5.719, 3.682, 9.286], [2.548, 10.659, 9.286], [-0.624, 17.637, 9.286], [3.641, 3.549, 9.51], [0.47, 10.526, 9.51], [4.318, 17.504, 9.51], [5.9, 1.666, 9.879], [2.727, 8.64, 9.871], [-0.448, 15.616, 9.878], [3.82, 1.522, 10.081], [0.642, 8.503, 10.067], [4.486, 15.481, 10.076], [2.191, 4.975, 10.082], [-0.984, 11.947, 10.085], [2.863, 18.919, 10.104], [1.729, 1.39, 10.301], [5.574, 8.354, 10.304], [2.395, 15.337, 10.295], [0.752, 6.434, 10.545], [4.599, 13.41, 10.54], [1.422, 20.382, 10.55], [3.652, 6.143, 11.059], [0.475, 13.109, 11.058], [4.325, 20.1, 11.066], [5.832, 4.365, 11.291], [2.656, 11.308, 11.291], [-0.522, 18.294, 11.301], [1.788, 4.002, 11.874], [5.617, 10.972, 11.879], [2.455, 17.952, 11.923], [3.954, 2.053, 12.113], [0.766, 9.05, 12.086], [4.612, 15.982, 12.095], [0.298, 5.443, 12.35], [4.124, 12.399, 12.334], [0.963, 19.391, 12.373], [1.9, 1.973, 12.386], [5.728, 8.945, 12.376], [2.552, 15.899, 12.359], [-0.163, 1.829, 12.451], [3.665, 8.805, 12.441], [0.477, 15.762, 12.448], [5.814, 6.917, 12.81], [2.633, 13.876, 12.768], [-0.545, 20.87, 12.766], [3.779, 6.824, 13.136], [0.615, 13.756, 13.148], [4.441, 20.787, 13.146], [5.383, 3.234, 13.053], [2.185, 10.161, 13.089], [-1.029, 17.121, 13.09], [1.74, 6.702, 13.201], [-1.44, 13.598, 13.218], [2.38, 20.689, 13.232], [3.969, 4.738, 13.459], [0.778, 11.661, 13.432], [4.627, 18.677, 13.413], [-0.228, 4.347, 13.967], [3.538, 11.346, 13.97], [0.358, 18.272, 13.952], [3.645, 8.74, 15.554], [7.326, 8.562, 15.125], [5.828, 11.554, 15.676], [3.89, 14.346, 15.52], [8.928, 11.889, 16.259], [7.224, 15.066, 15.53], [5.628, 17.884, 16.24], [3.643, 20.458, 15.924], [9.715, 17.26, 15.113], [7.375, 20.609, 15.726], [5.357, 23.134, 15.541], [5.444, 5.965, 15.89], [8.928, 23.456, 15.426], [9.044, 5.329, 15.735], [3.55, 7.473, 18.636], [7.097, 7.453, 18.45], [5.252, 10.369, 18.795], [3.346, 13.511, 18.768], [8.778, 10.29, 18.916], [6.863, 13.453, 18.638], [5.023, 16.326, 18.917], [3.06, 19.428, 18.85], [8.488, 16.412, 18.785], [6.591, 19.51, 18.911], [4.716, 22.487, 18.758], [2.926, 25.39, 18.873], [8.308, 22.436, 18.649], [6.475, 25.378, 18.75], [3.711, 5.466, 21.641], [7.22, 5.466, 21.641], [5.36, 8.457, 21.641], [3.499, 11.447, 21.641], [8.87, 8.457, 21.641], [7.009, 11.447, 21.641], [5.149, 14.438, 21.641], [3.288, 17.428, 21.641], [8.658, 14.438, 21.641], [6.798, 17.428, 21.641], [4.937, 20.418, 21.641], [3.077, 23.409, 21.641], [8.447, 20.418, 21.641], [6.586, 23.409, 21.641], [3.57, 9.454, 24.501], [7.08, 9.454, 24.501], [5.219, 12.444, 24.501], [3.358, 15.434, 24.501], [8.729, 12.444, 24.501], [6.868, 15.434, 24.501], [5.008, 18.425, 24.501], [3.147, 21.415, 24.501], [8.518, 18.425, 24.501], [6.657, 21.415, 24.501], [4.796, 24.405, 24.501], [5.43, 6.463, 24.501], [8.306, 24.405, 24.501], [8.94, 6.463, 24.501]]}, "work_of_adhesion_is_capped": "The calculated work to part is larger than the metal's own work of cohesion, so the work of adhesion is the latter. The work to part is the interface's, and a margin of under about 0.1 J/m² doesn't settle which would break first.", "run_times": ["search of a film's placings with PET-MAD (164 atoms): 106 s on 16 vCPUs (AMD EPYC).", "r²SCAN+rVV10 relaxation of a slab, 5 runs (56 to 164 atoms): 47 to 566 s each on 16 vCPUs (AMD EPYC, Intel Xeon)."]}